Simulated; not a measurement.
{"formula": "Ti2Pd3Al", "space_group": "Cmmm", "property": "altermagnetism and spin splitting", "method": {"name": "r²SCAN", "program": "dft", "known_error": "Its classing of a given order agreed with a second analysis for all 137 antiferromagnets in our tests, so it is as sure as the calculated order and structure."}, "notes": ["In the calculated order, spins are parallel out to 6.53 Å, and opposed in all of the Ti1–Ti1 pairs at 7.12 Å and in all of the Ti3–Ti3 pairs at 7.12 Å. An element's sites are numbered as they come in the structure. The real crystal's pattern can be another.", "The remaining notes are on the crystal's structure and ground state.", "r²SCAN can give a metal moments that are too large, or that the real one lacks, and can choose the wrong order."], "caution": "The crystal's structure or ground state is in some doubt; see the notes after the results.", "structure": {"cell": {"a": 4.127, "b": 12.35, "c": 7.125}, "sites": [["Ti", "2a", 0, 0, 0], ["Ti", "2d", 0, 0, 0.5], ["Ti", "4i", 0, 0.3348, 0], ["Pd", "4l", 0, 0.5, 0.2693], ["Pd", "8n", 0, 0.1666, 0.2699], ["Al", "4j", 0, 0.3317, 0.5]], "relaxed_in": "r²SCAN", "starting_structure": "a calculated one from the Alexandria database"}, "values": {"is_altermagnet": false, "largest_spin_moment_within_a_sphere_μB": 0.86}, "ground_state": {"method": "r²SCAN", "program": "dft", "energy_above_hull_meV_per_atom": 26, "magnetic_order": "antiferromagnetic", "kind_of_order_is_decided_in_this_method": false}, "notes_on_the_results": {"notes": ["It isn't an altermagnet, since a translation takes one spin's atoms to the other's, which makes the two spins' bands the same at every k-point. None of the orders that were searched is one.", "The remaining notes are on the crystal's structure and ground state.", "The magnetic order is undecided, since the lowest states are too close to rank with confidence."]}}